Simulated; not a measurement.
{"formula": "CuIrF6", "space_group": "P-1", "property": "magnetic ordering temperature, exchange couplings and magnons", "method": {"name": "r²SCAN+U (U = 3 eV on Cu) fit to collinear orders' energies, with a classical Monte Carlo", "program": "The DFT code and UppASD 6.0.2", "known_error": "Our tests had too few crystals with such spins to give its error."}, "notes": ["These values belong to the calculated collinear order, which may well not be the real one, and another order would have others.", "The couplings are from the energies of collinear orders, with the relaxed crystal held. 32 runs were made, in cells of up to 32 atoms. The k-meshes have 48 to 210 points.", "The Curie–Weiss temperature is much rougher than an ordering temperature, and can have the wrong sign where couplings compete.", "With the same couplings, quantum spins S would have mean-field and Curie–Weiss temperatures (S + 1)/S times as large as these classical ones.", "With a U the couplings and magnons may still be too strong. Classical spins order too low, which can hide that in the temperature.", "The values leave out spin–orbit coupling.", "The remaining notes are on the crystal's structure and ground state.", "The magnetic orders were compared without spin–orbit coupling, which is strong on Ir, and can change which is lowest.", "r²SCAN+U can choose the wrong magnetic order, or give one to a crystal that really has none.", "Where Cu is beyond divalent, the gap and the moments can be false: r²SCAN with a U gave both to LaCuO₃, whose films are paramagnetic metals (Wang et al., arXiv:2504.07369, 2025).", "With a U, an order of the d orbitals can distort a crystal far more than it really does."], "caution": "The crystal's structure or ground state is in some doubt; see the notes after the results.", "values": {"curie_temperature_K": null}, "structure": {"cell": {"a": 4.856, "b": 5.008, "c": 5.35, "alpha": 62.74, "beta": 65.23, "gamma": 61.19}, "sites": [["Cu", "1a", 0, 0, 0], ["Ir", "1h", 0.5, 0.5, 0.5], ["F", "2i", 0.113, 0.4019, 0.7399], ["F", "2i", 0.2462, 0.9043, 0.2467], ["F", "2i", 0.4179, 0.7322, 0.7417]], "relaxed_in": "r²SCAN+U (U = 3 eV on Cu)", "starting_structure": "a calculated one, made by putting other elements into a structure from the Materials Project or the Crystallography Open Database and relaxing it with the learned potential PET-OMat"}, "ground_state": {"method": "r²SCAN+U", "program": "dft", "energy_above_hull_meV_per_atom": 0, "magnetic_order": "ferromagnetic", "kind_of_order_is_decided_in_this_method": false}, "notes_on_the_results": {"notes": ["Without a U, this fit gave KCuF₃ five times its measured temperature, so with spins on Cu none of the figures below is given as a value.", "They are fitted to E = −Σ J e·e over pairs of unit vectors, so a positive J favours parallel spins. There are 16 couplings, out to 6.1 Å, which take in those of longer bonds. Of the couplings, 11 are too small to tell from none, and taken as none. The fit misses the energies by 0.50 meV per spin, where those energies span 9.0 meV per spin. With only 7 of the couplings it misses by 0.56, so the others may be standing in for something else, and the results are rough. The spins are Cu 1.0 and Ir 1.0 μB, by the orders' net moments.", "The chief couplings in meV, each with the first atom's number of such neighbours: Cu–Ir +2.36 (2 at 3.57 Å), +1.57 (2 at 3.69 Å), +0.52 (2 at 3.76 Å); Cu–Cu +0.66 (2 at 4.86 Å); Ir–Ir +0.66 (2 at 5.52 Å).", "All of one atom's couplings add up to: Cu +10.2, Ir +10.2 meV.", "In the model this order is stable against every small turn, so no spiral, canting or other order lies lower.", "In a classical Monte Carlo (UppASD) it orders at 28 K, against 39 K in mean field. The Curie–Weiss temperature is +39 K.", "Magnons, by UppASD's linear spin-wave theory without anisotropy: their band is 36 meV wide, and the stiffness D of ħω = Dq² is 45 meV Å², the geometric mean of three principal values that run from 20 to 68. That is an exchange stiffness A of 0.37 pJ/m.", "The remaining notes are on the crystal's structure and ground state.", "The crystal's relaxation began in space group R-3 with 8 atoms in the primitive cell, and didn't keep that symmetry.", "The magnetic order is undecided, since the lowest states are too close to rank with confidence.", "The gap depends on the order: in r²SCAN+U and on the same k-points, another state, with opposed spins and no net moment, has a gap that is 0.13 eV wider.", "The crystal has moments on Ir, which has no U, and in our tests on such compounds the gap in r²SCAN+U was typically a third of HSE06's."]}, "run_times": {"this_property": ["r²SCAN+U single point, 32 runs (spin-polarised): from 10 s (8 atoms, 210 k-points) to 47 s (32 atoms, 54 k-points) on 16 vCPUs, summing to 9.7 min.", "UppASD, classical Heisenberg Monte Carlo temperature scan with the model's ground state and spin waves (2 spins and 8 couplings per cell, supercells of some thousands of spins): 16 s on 16 vCPUs (Intel Xeon).", "Together these used 2.6 vCPU-hours."]}}